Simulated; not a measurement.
{"formula": "TiBrCl2", "space_group": "Amm2", "property": "effective masses", "method": {"name": "r²SCAN+U+rVV10 without spin–orbit coupling or phonons, as the bare bands' conductivity masses, averaged over each edge's carriers at 300 K", "program": "The DFT code and BoltzTraP2 26.3.1"}, "notes": ["A carrier's mass is the harmonic mean over directions.", "The distance to the next band is the least at one k-point, among the states within 0.1 eV of the edge.", "The moments are held in their order, which a real crystal may have lost at 300 K. Another order, even of nearly the same energy, can halve or double a heavy mass.", "These masses can depend strongly on the U, and with the same U two codes differed by a quarter in one of our tests. Real carriers in such a crystal may hop as small polarons, which are left out.", "Coordinates of k are in the reciprocal axes of the conventional cell.", "The remaining notes are on the crystal's structure and ground state.", "In our tests on five chlorides and bromides, the gap in r²SCAN with a U was up to 1.5 eV too narrow.", "r²SCAN+U+rVV10 can choose the wrong magnetic order, or give one to a crystal that really has none.", "A U can give moments to a compound with one d electron that really has none, as it does the metal SrVO₃, and VO₂, whose ions really pair."], "caution": "Some of these results are doubtful; see the notes after them.", "structure": {"cell": {"a": 5.979, "b": 11.156, "c": 6.292}, "sites": [["Ti", "4c", 0.2531, 0, 0], ["Br", "4d", 0, 0.1608, 0.1679], ["Cl", "2a", 0, 0, 0.6976], ["Cl", "2b", 0.5, 0, 0.3057], ["Cl", "4e", 0.5, 0.1492, 0.8431]], "relaxed_in": "r²SCAN+U+rVV10 (U = 1.4 eV on Ti)", "starting_structure": "a calculated one from the Open Quantum Materials Database"}, "values": {"electron_mass_mₑ": 8.0, "electron_masses_by_direction_mₑ": {"along a": 4.0, "along b": 14, "along c": 19}, "electron_density_of_states_mass_mₑ": 17, "effective_density_of_conduction_states_at_300_K_per_cm3": 1.7e+21, "conduction_bottom_at": "near k = (0.49, 1, 0.3)", "distance_to_the_next_conduction_band_of_its_spin_eV": 0.0, "hole_mass_mₑ": 2.4, "hole_masses_by_direction_mₑ": {"along a": 0.92, "along b": 8.9, "along c": 26}, "hole_density_of_states_mass_mₑ": 4.9, "effective_density_of_valence_states_at_300_K_per_cm3": 2.8e+20, "valence_top_at": "zone-boundary point k = (0.5, 1, 0)", "distance_to_the_next_valence_band_of_its_spin_eV": 1.19}, "ground_state": {"method": "r²SCAN+U+rVV10", "program": "dft", "energy_above_hull_meV_per_atom": 31, "magnetic_order": "antiferromagnetic"}, "notes_on_the_results": {"notes": ["The conduction band comes within 0.02 eV of its bottom at the zone-boundary point k = (0.5, 1, 0) too."], "on_the_method": {"known_error": "We have no test on magnets or on bands as narrow as its electrons', whose masses depend strongly on the functional and the U, and whose real carriers often hop as small polarons."}}, "run_times": {"this_property": ["r²SCAN+U+rVV10 single point with band energies, 6 runs (8 atoms, 200 k-points, spin-polarised): from 16 s (bands at 1 k-point) to 48 s (bands at 320 k-points) on 16 vCPUs (Intel Xeon), summing to 3.3 min.", "BoltzTraP2, band interpolation and Boltzmann transport (8 atoms, 6 bands, 594 irreducible k-points): 8 s on 4 vCPUs (Intel Xeon).", "Together these used 53 vCPU-minutes."]}}